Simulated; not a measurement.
{"series": "Guests making the same hops into vacancies of amorphous Ru₅₀Ta₅₀, in which only the guest changes", "guest": "Cu", "host": "amorphous Ru₅₀Ta₅₀", "what": "One Cu atom on a site of Ru or Ta, hopping into a vacancy of that site's element beside it. A real glass needn't diffuse by vacancies, which can close up, above all when it's warm.", "method": "Plane-wave PAW DFT in our DFT code, in neutral cells at the host's own lattice, with a Gaussian smearing of 0.1 eV and no vibrational terms. r²SCAN relaxed the atoms to about 0.025 eV/Å, and ran climbing-image elastic bands to 0.06, at the one k-point (¼, ¼, ¼) and without the program's default test that a top has only one unstable direction. Its energies are single points with a search for lower electronic states, on a shifted 2×2×2 mesh, with a smooth cutoff centred on 510 eV, and are extrapolated to no smearing. PBEsol and RPBE have the same structures, scaled to the host's volume in that functional, with no relaxation or search of their own, so a very low barrier can come out negative. They start from r²SCAN's state, or for a foreign guest from V to Ni afresh, with a moment on it.", "search": "The learned potential PET-MAD-S 1.6 tried 24 random vacancies, each with up to three of its nearest like atoms. 15 stayed open at both ends of a hop with a barrier, and each took its easiest such hop. r²SCAN ran 12 of them for the host's own atom, and these are among those that it confirmed. So they aren't a fair sample of all its sites, and probably favour that atom over a guest. A guest starts from that atom's band. The potential also relaxed three bowed paths for it, and r²SCAN ran the lowest that went another way, if that was about as low. Other neighbours' hops, and the vacancy's way back round the guest, weren't tried.", "definitions": "The substitution energy is that of exchanging a host atom for the guest, with both elements as reservoirs. It and the binding count from any lower state to which the host relaxed once its atom was put back (host_settled_by_eV). A vacancy's formation energy is against its own element too. The binding is positive where the guest makes the vacancy cheaper to form. The barrier is the path's top over its start. The activation over the host's own atom is the guest's barrier, less that atom's on the same hop and less the binding. An element's reference is its crystal, relaxed in each functional: face-centred cubic Cu; hexagonal close-packed Ru; body-centred cubic Ta. A rate is (kT/h) exp(−barrier/kT), with that prefactor assumed, for a guest that is already at the start. It ignores the hop back, and so is no rate of diffusion. Neighbours lie within 0.45 Å of the sum of the two covalent radii. Charges and volumes are Bader's, and are null where the program warned of unstable basins at or beside the guest, and for Be, whose charges proved erratic. Moments are Hirshfeld's, and in a host that is otherwise no magnet a small one on the cell alone may be an artefact. atoms_near lists those within 3.6 Å of the guest, by their x, y and z from it in Å. band is at the one k-point, and gives each image's distance of the guest from its start in Å, and its energy in eV. Of the other bands, an unfinished one was usually stopped as too high, so its top is no saddle, and one to no well ends under 0.05 eV below its top. band's_warnings are the program's own codes. estimated_change_at_a_relaxed_volume_eV comes from the pressures and the bulk modulus, and isn't included in any value.", "lab_check": "This missed its check. In 14 cases in glasses of metals alone, changes between guests in the main method's mean activation over the host's own atom were set against those in measured activation energies of diffusion (Hahn et al., 1987; Dörner and Mehrer, 1991; Sharma et al., 1994; Faupel et al., 2003). They were off by a mean of 0.28 eV, or 99% of their measured size, and 3 of the 6 over 0.3 eV had the right sign. No barrier, binding, substitution energy or vacancy's energy was checked by itself.", "known_errors": "Sites differ, and one guest's barriers in one host scatter by a median 60% of their mean. A missed path leaves a barrier too high. Twice as many bowed paths from another seed moved 48 barriers by a mean of 0.000 eV (0.0% of their mean size). Going from the one k-point to the mesh moved 1309 barriers of voids and vacancies by a mean of 0.05 eV (5% of their mean size), and a 3×3×3 mesh then moved 16 voids' barriers by a mean of 0.02 eV (1% of their mean size). VASP's r²SCAN, on the same structures, differed from 23 barriers by a mean of 0.005 eV (0.5% of their mean size). The test of a top's order left 13 voids' barriers unchanged, 12 of them in metallic glasses. Three more, in trial cells of nitrides, gave no comparison, as the repeat found a lower start. No larger cell was tried.", "the_host": {"cells": "3 periodic cells with no surface, chosen from four or five for a low energy and no strong Bragg peak, though so small a cell can be partly ordered or demixed. Learned potentials quenched them from the melt (NEP89, under 1 GPa, at about 9 K/ps; PET-MAD-S 1.6 at about 60 and 70 K/ps). The learned PET-MAD-S 1.6 annealed each briefly and kept whichever of 550 or more local disturbances, swaps of unlike atoms among them, lowered it, and r²SCAN relaxed it to about zero stress. Such a glass can still settle further, and a deposited film can be more porous, less pure or crystalline.", "atoms_in_a_cell": {"Ru": 50, "Ta": 50}, "in_r²SCAN_without_spin": {"density_g_cm3": 14.5, "one_cell's_rough_bulk_modulus_GPa": 250, "states_at_the_Fermi_level_per_eV_and_atom": 0.72, "mean_Bader_charges_e": {"Ru": -1.0, "Ta": 1.0}}}, "over_the_hops": {"on_Ru_sites": {"substitution_energy_eV": {"count": 2, "mean": {"r²SCAN": 0.39, "PBEsol": 0.32, "RPBE": 0.4}, "r²SCAN's_range": [0.31, 0.46], "r²SCAN's_standard_error": 0.07, "methods'_agreement_beyond_0.05_eV": {"on_each_member's_sign": {"agree": 2, "disagree": 0}, "on_each_pair's_order": {"agree": 1, "disagree": 0}}}, "binding_to_the_vacancy_eV": {"count": 2, "mean": {"r²SCAN": -0.19, "PBEsol": -0.13, "RPBE": -0.12}, "r²SCAN's_range": [-0.3, -0.09], "r²SCAN's_standard_error": 0.1, "methods'_agreement_beyond_0.05_eV": {"on_each_member's_sign": {"agree": 1, "disagree": 0, "too_close_to_tell": 1}, "on_each_pair's_order": {"agree": 1, "disagree": 0}}}, "barrier_eV": {"count": 2, "mean": {"r²SCAN": 0.6, "PBEsol": 0.63, "RPBE": 0.53}, "r²SCAN's_range": [0.32, 0.89], "r²SCAN's_standard_error": 0.29, "methods'_agreement_beyond_0.05_eV": {"on_each_member's_sign": {"agree": 2, "disagree": 0}, "on_each_pair's_order": {"agree": 1, "disagree": 0}}}, "activation_over_the_host's_own_atom_eV": {"count": 2, "mean": {"r²SCAN": 0.1, "PBEsol": 0.1, "RPBE": 0.03}, "r²SCAN's_range": [-0.21, 0.41], "r²SCAN's_standard_error": 0.31, "methods'_agreement_beyond_0.05_eV": {"on_each_member's_sign": {"agree": 2, "disagree": 0}, "on_each_pair's_order": {"agree": 1, "disagree": 0}}}}, "on_Ta_sites": {"substitution_energy_eV": {"count": 2, "mean": {"r²SCAN": 0.97, "PBEsol": 0.97, "RPBE": 0.89}, "r²SCAN's_range": [0.47, 1.47], "r²SCAN's_standard_error": 0.5, "methods'_agreement_beyond_0.05_eV": {"on_each_member's_sign": {"agree": 2, "disagree": 0}, "on_each_pair's_order": {"agree": 1, "disagree": 0}}}, "binding_to_the_vacancy_eV": {"count": 2, "mean": {"r²SCAN": 0.01, "PBEsol": -0.04, "RPBE": 0.01}, "r²SCAN's_range": [-0.04, 0.06], "r²SCAN's_standard_error": 0.05, "methods'_agreement_beyond_0.05_eV": {"on_each_member's_sign": {"agree": 0, "disagree": 0, "too_close_to_tell": 2}, "on_each_pair's_order": {"agree": 1, "disagree": 0}}}, "barrier_eV": {"count": 2, "mean": {"r²SCAN": 0.54, "PBEsol": 0.43, "RPBE": 0.51}, "r²SCAN's_range": [0.54, 0.54], "r²SCAN's_standard_error": 0.0, "methods'_agreement_beyond_0.05_eV": {"on_each_member's_sign": {"agree": 2, "disagree": 0}, "on_each_pair's_order": {"agree": 0, "disagree": 0, "too_close_to_tell": 1}}}, "activation_over_the_host's_own_atom_eV": {"count": 2, "mean": {"r²SCAN": -0.3, "PBEsol": -0.27, "RPBE": -0.29}, "r²SCAN's_range": [-0.7, 0.09], "r²SCAN's_standard_error": 0.4, "methods'_agreement_beyond_0.05_eV": {"on_each_member's_sign": {"agree": 1, "disagree": 0, "too_close_to_tell": 1}, "on_each_pair's_order": {"agree": 1, "disagree": 0}}}}}, "hops": [{"hop": 1, "cell": 1, "between_sites_of": "Ru", "barrier_eV": {"r²SCAN": 0.32, "PBEsol": 0.45, "RPBE": 0.31}, "end_over_start_eV": {"r²SCAN": -0.67, "PBEsol": -0.65, "RPBE": -0.68}, "substitution_energy_eV": {"r²SCAN": 0.31, "PBEsol": 0.24, "RPBE": 0.34}, "binding_to_the_vacancy_eV": {"r²SCAN": -0.3, "PBEsol": -0.2, "RPBE": -0.21}, "activation_over_the_host's_own_atom_eV": {"r²SCAN": 0.41, "PBEsol": 0.41, "RPBE": 0.32}, "barrier_of_the_host's_own_atom_eV": {"r²SCAN": 0.21, "PBEsol": 0.24, "RPBE": 0.19}, "vacancy's_formation_energy_with_no_guest_eV": {"r²SCAN": 2.15, "PBEsol": 2.3, "RPBE": 2.03}, "log10_of_the_hop's_rate_per_s": {"100 °C": {"r²SCAN": 8.6, "PBEsol": 6.8, "RPBE": 8.8, "spread": 2.0}, "400 °C": {"r²SCAN": 10.8, "PBEsol": 9.8, "RPBE": 10.9, "spread": 1.1}}, "in_r²SCAN": {"with_no_vacancy": {"distance_from_the_site_Å": 0.1, "neighbours": {"Ru": {"count": 6, "shortest_Å": 2.52, "mean_Å": 2.77}, "Ta": {"count": 6, "shortest_Å": 2.52, "mean_Å": 2.75}}, "charge_e": -0.47, "volume_Å³": 12.5, "moment_μB": 0.0}, "at_the_start": {"neighbours": {"Ru": {"count": 5, "shortest_Å": 2.5, "mean_Å": 2.8}, "Ta": {"count": 6, "shortest_Å": 2.51, "mean_Å": 2.77}}, "charge_e": -0.48, "volume_Å³": 14.0, "moment_μB": 0.0, "atoms_near": "Ru -1.93 -1.22 -1.01; Ta 0.14 2.33 0.93; Ru 2.21 -1.09 -0.86; Ta 1.60 -0.60 2.02; Ru -1.18 -1.84 1.59; Ta 0.01 -0.83 -2.68; Ta 1.70 1.64 -1.61; Ta 0.14 -2.87 -0.29; Ta -2.59 0.69 1.11; Ru 2.67 1.37 0.70; Ru -0.58 0.47 3.04"}, "at_the_top": {"neighbours": {"Ru": {"count": 3, "shortest_Å": 2.46, "mean_Å": 2.84}, "Ta": {"count": 7, "shortest_Å": 2.52, "mean_Å": 2.9}}, "charge_e": -0.46, "volume_Å³": 15.0, "moment_μB": 0.0, "atoms_near": "Ru -1.57 -1.83 -0.48; Ta 0.62 1.88 1.55; Ta 0.42 -1.36 -2.26; Ta 2.14 1.14 -1.11; Ta -2.26 0.29 1.66; Ru 2.50 -1.46 -0.33; Ta 1.83 -0.95 2.33; Ru -0.80 -2.22 2.11; Ta -0.28 1.58 -2.76; Ru 0.46 3.09 -0.96; Ta 0.50 -3.27 0.21; Ta -2.54 -0.08 -2.42; Ru 3.17 1.02 1.20"}, "moving_most_across_the_top": "the guest", "at_the_end": {"neighbours": {"Ru": {"count": 5, "shortest_Å": 2.58, "mean_Å": 2.84}, "Ta": {"count": 6, "shortest_Å": 2.61, "mean_Å": 2.83}}, "charge_e": -0.51, "volume_Å³": 14.5, "moment_μB": 0.0}, "jump_Å": 2.31, "neighbours_left_behind": 6, "other_atoms_that_moved_over_1_Å": [], "band": [[0.0, 0.0], [0.1, 0.06], [0.8, 0.31], [1.3, 0.0], [1.8, -0.43], [2.1, -0.6], [2.3, -0.65]], "moved_with_spin": false, "rise_in_the_cell's_pressure_from_start_to_top_GPa": 0.27, "estimated_change_at_a_relaxed_volume_eV": {"barrier": 0.01}}}, {"hop": 2, "cell": 1, "between_sites_of": "Ta", "barrier_eV": {"r²SCAN": 0.54, "PBEsol": 0.43, "RPBE": 0.5}, "end_over_start_eV": {"r²SCAN": -0.11, "PBEsol": -0.14, "RPBE": -0.1}, "substitution_energy_eV": {"r²SCAN": 0.47, "PBEsol": 0.52, "RPBE": 0.44}, "binding_to_the_vacancy_eV": {"r²SCAN": -0.04, "PBEsol": -0.07, "RPBE": -0.02}, "activation_over_the_host's_own_atom_eV": {"r²SCAN": 0.09, "PBEsol": 0.03, "RPBE": 0.04}, "barrier_of_the_host's_own_atom_eV": {"r²SCAN": 0.49, "PBEsol": 0.47, "RPBE": 0.48}, "vacancy's_formation_energy_with_no_guest_eV": {"r²SCAN": 2.5, "PBEsol": 2.61, "RPBE": 2.3}, "log10_of_the_hop's_rate_per_s": {"100 °C": {"r²SCAN": 5.6, "PBEsol": 7.1, "RPBE": 6.1, "spread": 1.5}, "400 °C": {"r²SCAN": 9.1, "PBEsol": 9.9, "RPBE": 9.4, "spread": 0.8}}, "in_r²SCAN": {"with_no_vacancy": {"distance_from_the_site_Å": 0.3, "neighbours": {"Ru": {"count": 5, "shortest_Å": 2.65, "mean_Å": 2.77}, "Ta": {"count": 6, "shortest_Å": 2.55, "mean_Å": 2.87}}, "charge_e": -0.34, "volume_Å³": 13.5, "moment_μB": 0.0}, "at_the_start": {"neighbours": {"Ru": {"count": 6, "shortest_Å": 2.65, "mean_Å": 2.82}, "Ta": {"count": 6, "shortest_Å": 2.55, "mean_Å": 2.9}}, "charge_e": -0.33, "volume_Å³": 13.7, "moment_μB": 0.0, "atoms_near": "Ta 1.72 -0.44 -1.83; Ta -1.11 0.84 2.22; Ru -2.59 -0.48 0.27; Ru -1.72 2.05 -0.19; Ru 1.46 -2.32 0.03; Ru -0.93 -2.07 -1.68; Ta -1.00 -2.48 1.05; Ta -1.58 0.21 -2.47; Ta 0.40 2.30 -1.86; Ru 2.31 1.87 0.39; Ru 0.45 -1.17 2.75; Ta 0.38 3.31 0.74; Ru 3.49 -0.31 0.07"}, "at_the_top": {"neighbours": {"Ru": {"count": 5, "shortest_Å": 2.46, "mean_Å": 2.6}, "Ta": {"count": 5, "shortest_Å": 2.72, "mean_Å": 3.15}}, "charge_e": -0.11, "volume_Å³": 14.4, "moment_μB": 0.0, "atoms_near": "Ru -0.90 -1.56 1.68; Ru 2.17 -0.25 -1.33; Ru 1.11 2.12 -0.96; Ru -0.15 2.02 1.75; Ta -2.49 0.71 0.85; Ru 0.12 -2.44 -1.21; Ta 0.03 -0.43 -2.90; Ta 2.29 -2.35 0.33; Ta -1.03 3.20 -0.42; Ta -2.31 -2.53 -0.20; Ru 3.27 1.17 0.78"}, "moving_most_across_the_top": "the guest", "at_the_end": {"neighbours": {"Ru": {"count": 7, "shortest_Å": 2.54, "mean_Å": 2.77}, "Ta": {"count": 4, "shortest_Å": 2.7, "mean_Å": 2.98}}, "charge_e": -0.12, "volume_Å³": 13.5, "moment_μB": 0.0}, "jump_Å": 3.36, "neighbours_left_behind": 9, "other_atoms_that_moved_over_1_Å": [], "band": [[0.0, 0.0], [0.1, 0.1], [0.4, 0.25], [0.9, 0.38], [1.4, 0.52], [1.9, 0.56], [2.4, 0.49], [2.9, 0.17], [3.4, -0.09]], "moved_with_spin": false, "rise_in_the_cell's_pressure_from_start_to_top_GPa": -0.25, "estimated_change_at_a_relaxed_volume_eV": {"barrier": -0.02}}}, {"hop": 3, "cell": 2, "between_sites_of": "Ru", "barrier_eV": {"r²SCAN": 0.89, "PBEsol": 0.81, "RPBE": 0.75}, "end_over_start_eV": {"r²SCAN": 0.34, "PBEsol": 0.38, "RPBE": 0.35}, "substitution_energy_eV": {"r²SCAN": 0.46, "PBEsol": 0.39, "RPBE": 0.46}, "binding_to_the_vacancy_eV": {"r²SCAN": -0.09, "PBEsol": -0.06, "RPBE": -0.03}, "activation_over_the_host's_own_atom_eV": {"r²SCAN": -0.21, "PBEsol": -0.21, "RPBE": -0.26}, "barrier_of_the_host's_own_atom_eV": {"r²SCAN": 1.19, "PBEsol": 1.08, "RPBE": 1.04}, "vacancy's_formation_energy_with_no_guest_eV": {"r²SCAN": 2.29, "PBEsol": 2.21, "RPBE": 2.06}, "log10_of_the_hop's_rate_per_s": {"100 °C": {"r²SCAN": 0.9, "PBEsol": 2.0, "RPBE": 2.8, "spread": 1.9}, "400 °C": {"r²SCAN": 6.5, "PBEsol": 7.1, "RPBE": 7.6, "spread": 1.1}}, "in_r²SCAN": {"with_no_vacancy": {"distance_from_the_site_Å": 0.1, "neighbours": {"Ru": {"count": 5, "shortest_Å": 2.5, "mean_Å": 2.65}, "Ta": {"count": 7, "shortest_Å": 2.72, "mean_Å": 2.88}}, "charge_e": -0.41, "volume_Å³": 12.8, "moment_μB": 0.0}, "at_the_start": {"neighbours": {"Ru": {"count": 4, "shortest_Å": 2.61, "mean_Å": 2.68}, "Ta": {"count": 7, "shortest_Å": 2.72, "mean_Å": 2.86}}, "charge_e": -0.49, "volume_Å³": 14.3, "moment_μB": 0.0, "atoms_near": "Ru -0.02 0.24 2.60; Ru -0.79 -0.90 -2.35; Ru -1.83 1.47 -1.34; Ta 0.60 -2.53 -0.82; Ta -2.56 -0.91 -0.39; Ta 2.40 1.12 0.77; Ru 1.77 -1.56 1.46; Ta 0.19 2.84 -0.23; Ta -2.02 1.65 1.25; Ta 0.93 1.19 -2.54; Ta -0.88 -2.36 1.73"}, "at_the_top": {"neighbours": {"Ru": {"count": 4, "shortest_Å": 2.64, "mean_Å": 2.82}, "Ta": {"count": 5, "shortest_Å": 2.55, "mean_Å": 2.8}}, "charge_e": -0.33, "volume_Å³": 15.0, "moment_μB": 0.0, "atoms_near": "Ta 1.31 1.29 1.77; Ta -0.41 1.44 -2.11; Ru -1.96 -0.64 -1.65; Ta -0.77 -2.54 -0.12; Ru 0.68 -1.56 2.08; Ru 1.52 2.43 -0.63; Ru -1.21 0.35 2.73; Ta -1.01 2.81 0.49; Ta 2.13 -2.35 -0.28; Ru 0.00 -2.43 -2.61; Ru -3.11 1.67 -0.62"}, "moving_most_across_the_top": "the guest", "at_the_end": {"neighbours": {"Ru": {"count": 4, "shortest_Å": 2.69, "mean_Å": 2.8}, "Ta": {"count": 7, "shortest_Å": 2.68, "mean_Å": 2.82}}, "charge_e": -0.52, "volume_Å³": 14.6, "moment_μB": 0.0}, "jump_Å": 3.04, "neighbours_left_behind": 7, "other_atoms_that_moved_over_1_Å": [], "band": [[0.0, 0.0], [0.2, 0.13], [0.8, 0.62], [1.5, 0.88], [2.2, 0.65], [2.6, 0.46], [2.9, 0.5], [3.0, 0.5], [3.1, 0.42], [3.0, 0.26], [3.0, 0.19]], "moved_with_spin": false, "rise_in_the_cell's_pressure_from_start_to_top_GPa": -0.01, "estimated_change_at_a_relaxed_volume_eV": {"barrier": 0.0}}}, {"hop": 4, "cell": 3, "between_sites_of": "Ta", "barrier_eV": {"r²SCAN": 0.54, "PBEsol": 0.44, "RPBE": 0.51}, "end_over_start_eV": {"r²SCAN": -0.34, "PBEsol": -0.51, "RPBE": -0.33}, "substitution_energy_eV": {"r²SCAN": 1.47, "PBEsol": 1.41, "RPBE": 1.33}, "binding_to_the_vacancy_eV": {"r²SCAN": 0.06, "PBEsol": 0.0, "RPBE": 0.05}, "activation_over_the_host's_own_atom_eV": {"r²SCAN": -0.7, "PBEsol": -0.57, "RPBE": -0.61}, "barrier_of_the_host's_own_atom_eV": {"r²SCAN": 1.18, "PBEsol": 1.02, "RPBE": 1.07}, "vacancy's_formation_energy_with_no_guest_eV": {"r²SCAN": 3.33, "PBEsol": 3.53, "RPBE": 3.11}, "log10_of_the_hop's_rate_per_s": {"100 °C": {"r²SCAN": 5.6, "PBEsol": 6.9, "RPBE": 6.0, "spread": 1.3}, "400 °C": {"r²SCAN": 9.1, "PBEsol": 9.8, "RPBE": 9.3, "spread": 0.7}}, "in_r²SCAN": {"with_no_vacancy": {"distance_from_the_site_Å": 0.3, "neighbours": {"Ru": {"count": 9, "shortest_Å": 2.66, "mean_Å": 2.84}, "Ta": {"count": 4, "shortest_Å": 2.65, "mean_Å": 3.01}}, "charge_e": -0.09, "volume_Å³": 12.8, "moment_μB": 0.0}, "at_the_start": {"neighbours": {"Ru": {"count": 8, "shortest_Å": 2.59, "mean_Å": 2.81}, "Ta": {"count": 5, "shortest_Å": 2.65, "mean_Å": 3.07}}, "charge_e": -0.11, "volume_Å³": 13.3, "moment_μB": 0.0, "atoms_near": "Ru 0.98 0.34 -2.38; Ru -1.38 2.25 0.04; Ta 1.38 -0.25 2.25; Ru -2.60 -0.07 0.87; Ru -2.14 -0.86 -1.58; Ru 0.80 -2.51 1.01; Ru 0.68 -2.19 -1.75; Ta 2.67 -1.16 -0.46; Ru 2.66 1.31 -0.01; Ru -1.03 1.22 2.61; Ta 0.85 2.56 1.69; Ta -1.50 1.49 -2.49; Ta 1.03 2.83 -1.39; Ru -1.55 -1.67 2.69"}, "at_the_top": {"neighbours": {"Ru": {"count": 6, "shortest_Å": 2.42, "mean_Å": 2.63}, "Ta": {"count": 3, "shortest_Å": 2.97, "mean_Å": 3.19}}, "charge_e": -0.04, "volume_Å³": 14.3, "moment_μB": 0.0, "atoms_near": "Ru 1.98 -1.14 0.82; Ru -1.81 1.54 0.76; Ru -1.35 0.98 -1.87; Ru -0.73 -0.12 2.51; Ru 1.62 -0.67 -1.97; Ta 2.00 1.30 1.77; Ru 1.50 1.97 -1.89; Ta 1.15 -2.98 -0.77; Ta -0.39 -1.74 -2.80; Ta -3.48 0.12 -0.68; Ru -0.32 3.56 -0.22"}, "moving_most_across_the_top": "the guest", "at_the_end": {"neighbours": {"Ru": {"count": 7, "shortest_Å": 2.64, "mean_Å": 2.76}, "Ta": {"count": 5, "shortest_Å": 2.86, "mean_Å": 3.09}}, "charge_e": -0.05, "volume_Å³": 13.4, "moment_μB": 0.0}, "jump_Å": 3.42, "neighbours_left_behind": 10, "other_atoms_that_moved_over_1_Å": [], "band": [[0.0, 0.0], [0.3, 0.04], [0.7, 0.12], [1.1, 0.33], [1.9, 0.6], [2.4, 0.37], [3.1, -0.14], [3.4, -0.27]], "moved_with_spin": false, "rise_in_the_cell's_pressure_from_start_to_top_GPa": -0.32, "estimated_change_at_a_relaxed_volume_eV": {"barrier": -0.02}}}], "run_times": ["r²SCAN relaxations and elastic bands in our DFT code, for a hop into a vacancy, 8 runs (99 atoms): 34 to 50 s each on one H200.", "searches for lower electronic states, and single points in r²SCAN, PBEsol and RPBE, in our DFT code, 15 runs (99 to 100 atoms): 46 to 182 s each on one H200.", "a search for paths on the learned potential PET-MAD-S 1.6, 4 runs (99 atoms): 407 to 697 s each on 4 vCPUs (AMD EPYC).", "r²SCAN relaxations in our DFT code, of a guest on the host's site, 4 runs (100 atoms): 12 to 18 s each on one H200.", "r²SCAN relaxation of an element's crystal in our DFT code, 3 runs (1 to 2 atoms): 9 to 12 s each on 8 vCPUs (AMD EPYC).", "PBEsol relaxation of an element's crystal in our DFT code, 3 runs (1 to 2 atoms): 7 to 9 s each on 8 vCPUs (AMD EPYC).", "RPBE relaxation of an element's crystal in our DFT code, 3 runs (1 to 2 atoms): 8 to 9 s each on 8 vCPUs (AMD EPYC)."]}